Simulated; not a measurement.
{"formula": "SrB4O7", "space_group": "Pmn2_1", "property": "relaxed structure and ground state", "method": {"name": "optB86b-vdW", "program": "VASP 6.6.1", "in_general": "The crystal is relaxed with density functional theory in VASP, a plane-wave PAW code, using optB86b-vdW, a nonlocal van der Waals functional, with spin. DFT starts from a learned potential's guess (PET-MAD or PET-OMat) where that lies near the starting structure, and from the starting structure too where the guess goes far. A few collinear magnetic orders are tried wherever a moment survives, and the relaxation keeps the starting symmetry unless such an order lowers it. All this is at 0 K, for perfectly ordered crystals, without zero-point energy, spin–orbit coupling or a Hubbard U. VASP gives the energies, forces and stresses, and our own optimiser moves the atoms and the cell, with the stress corrected for the finite cutoff."}, "values": {"volume_Å3_per_atom": 8.44, "density_g_per_cm3": 3.98, "formation_energy_eV_per_atom": -2.781, "band_gap_eV": 7.32, "least_direct_gap_eV": 7.67, "magnetic_order": "none"}, "structure": {"cell": {"a": 10.733, "b": 4.438, "c": 4.25}, "sites": [["Sr", "2a", 0, 0.2092, 0], ["B", "4b", 0.1215, 0.6737, 0.4668], ["B", "4b", 0.2493, 0.8211, 0.9909], ["O", "2a", 0, 0.777, 0.5728], ["O", "4b", 0.1351, 0.7238, 0.1284], ["O", "4b", 0.1399, 0.3552, 0.5401], ["O", "4b", 0.2237, 0.8659, 0.6322]], "relaxed_in": "optB86b-vdW", "starting_structure": "a measured one from the Crystallography Open Database", "before_relaxation": {"space_group": "Pmn2_1", "cell": {"a": 10.724, "b": 4.447, "c": 4.239}, "sites": [["Sr", "2a", 0, 0.212, 0], ["B", "4b", 0.122, 0.674, 0.469], ["B", "4b", 0.249, 0.821, 0.995], ["O", "2a", 0, 0.774, 0.576], ["O", "4b", 0.135, 0.726, 0.132], ["O", "4b", 0.141, 0.357, 0.541], ["O", "4b", 0.223, 0.868, 0.636]]}}, "measured": ["Measured at an unlisted temperature: a = 10.724 Å, b = 4.447 Å and c = 4.239 Å (Gaodeng Xuexiao Huaxue Xuebao 22, 154, 2001; COD 1532016). The relaxed volume is 0.1% larger. In the measured cell, the relaxed fractional coordinates put every atom within 0.02 Å of its measured place."], "notes_on_the_results": {"notes": ["Relaxed SrB₄O₇: space group Pmn2_1, 24 atoms in the primitive cell, 8.44 Å³ per atom, 3.98 g/cm³", "Neighbours: Sr has 13 O at 2.55 to 3.11 Å [2 more O at 3.24 Å]. B1 and B2 have 4 O at 1.42 to 1.56 Å. O1 has 2 B at 1.45 Å (128° apart) and 3 Sr (1 at 2.64, 1 at 3.10 and 1 at 3.11 Å). O2 and O3 have 2 B at 1.42 to 1.46 Å (122 to 127° apart) and 2 Sr at 2.55 to 2.82 Å. O4 has 3 B (1 at 1.54 and 2 at 1.56 Å) and 1 Sr at 3.04 Å. The shortest Sr–B distance is 3.14 Å.", "Formation energy: −2.781 eV per atom, from fcc Sr (space group Fm-3m), α-rhombohedral B (space group R-3m) and O₂ molecules.", "Magnetism: no moments survive from a start with parallel spins.", "Band gap (optB86b-vdW): 7.32 eV, indirect, from the zone-boundary point k = (0.5, 0.5, 0.5) to Γ. The least direct gap is 7.67 eV, at Γ. Here k is in the reciprocal axes of the conventional cell."]}, "run_times": {"this_calculation": ["VASP, optB86b-vdW single point, 2 runs (24 atoms): 74 s (24 k-points, spin-polarised, light settings) and 85 s (100 k-points) on 32 vCPUs (AMD EPYC).", "The learned potential PET-OMat, finite-difference Hessian to precondition DFT's relaxation (24 atoms): 12 s on 4 vCPUs (AMD EPYC).", "VASP, optB86b-vdW relaxation (24 atoms, 24 k-points, 4 steps): 3.5 min on 32 vCPUs (AMD EPYC).", "VASP, optB86b-vdW single point with band energies (24 atoms, 60 k-points, bands at 126 k-points): 2.1 min on 32 vCPUs (AMD EPYC).", "Together these used 4.4 vCPU-hours."]}}